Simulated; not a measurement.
{"material": "amorphous Al₀.₈La₀.₂O₁.₅ on monolayer WSe₂", "family": "amorphous insulators on monolayer channels", "design": {"channel": "WSe2", "host": "Al", "guest": "La", "share": 0.2, "nitrogen": 0}, "what": "one periodic stack of amorphous Al₀.₈La₀.₂O₁.₅ and monolayer WSe₂, with two interfaces", "formula": "Al43La11W12H8O85Se24", "method": "A stack is periodic, with one perfect trigonal prismatic sheet of 12 formula units between the two faces of a film of the insulator. The film was melted and quenched alone by the learned potential PET-MAD, with every mass set to 25 u, and four hydrogens on each face, which extra anions balance (two H₂O in an oxide). Restraints kept it within 21 Å, the anions apart, and each hydrogen on an anion near its face. That potential, with D3's dispersion, laid the sheet on the film and set the stack's height. Then r²SCAN+rVV10 relaxed its atoms for up to about eight steps at Γ, and r²SCAN at one other k-point lined up the sheet and the film's middle by the potentials at their atoms. The insulator's edges are medians over 6 cells of the glass alone, which PET-MAD quenched and r²SCAN relaxed. They are from PBE0 with 1/ε∞ of exact exchange, in one snapshot of PET-MAD's zero-point and 300 K vibrations. The sheet is cut from the 2H crystal, as r²SCAN+rVV10 relaxes that. Its edges are the free sheet's in HSE06, each moved as spin–orbit coupling moves r²SCAN's. The code is our DFT code, but for the crystal, the spin–orbit shifts and the glass's ε∞, which are VASP's.", "check_against_measurements": {"summary": "This method failed its check, against 20 barriers for holes by photoemission on MoS₂ and WS₂ of one or more layers. A change of insulator was 1.31 eV off (root mean square), where 0.5 was allowed and predicting no change gives 1.28. The values were 1.0 eV off, and the worst, one each of TiO₂ and ZnO, 2.5 eV. Three changes of channel on silica were 0.95 eV off, against 0.57. Six conduction edges by internal photoemission were from 0.4 eV too low to 1.4 eV too high. These figures are from before hydrogen was tethered to the anions in the melt. The channel's gap, which the barrier for electrons subtracts, is unchecked, as are the density, the permittivity and the bonds.", "properties": {}}, "caveats": ["The barriers rest on the dipoles of the film's faces, which the potential and the assumed amount of hydrogen set, and the standard errors leave that out. The potential feels no long-range field, and nothing keeps a film unpolarised. So a stack's barriers are for the film's middle, between faces whose own can differ by 2 eV. An insulator that is grown on a sheet may meet it quite differently, and its screening of the sheet's gap isn't included.", "A stack has a gap if r²SCAN gives it over 0.3 eV at its one k-point. The others are averaged in, and the mean is unsound if they are the majority.", "By our own rule, a cell is partly crystallised if its cations' strongest Bragg peak is over half a perfect crystal's. Glassy ones have 0.15 to 0.4 of it, and some lie between.", "The hybrid's gaps of these glasses can miss those of real films by about 2 eV either way. Silica's is 9.9 eV against a measured 8.9 (Afanas'ev and Stesmans, 2000).", "The quick quench leaves defects in some films, such as molecules of water, or silicon with under four anions."], "this_stack": {"electron_barrier_ev": 1.747, "hole_barrier_ev": 3.214, "r2scan_gap_at_one_k_point_ev": 2.215}, "mean_of_all_stacks": {"electron_barrier_ev": 1.882, "hole_barrier_ev": 3.079, "percent_with_a_gap": 100.0}, "partly_crystallised": false, "strongest_bragg_peak_of_the_cations": 0.165, "closest_pair_across_without_hydrogen": {"atoms": "Se–O", "angstrom": 2.99}, "hydrogens_on_no_anion": 0, "oxygens_with_two_or_more_hydrogens": 0, "quench_ps": 14.1, "structure_from_learned_potential": {"lattice_angstrom": [[11.424, 0.0, 0.0], [-5.712, 9.894, 0.0], [0.0, 0.0, 24.742]], "sites_fractional": [["W", 0.1686, 0.6691, 0.0642], ["Se", 0.8353, 0.3341, 0.9958], ["Se", 0.8352, 0.3346, 0.1311], ["W", 0.3352, 0.0016, 0.0635], ["Se", 0.002, 0.6669, 0.9962], ["Se", 0.0009, 0.6677, 0.1308], ["W", 0.1692, 0.1674, 0.0631], ["Se", 0.8335, 0.8318, 0.9966], ["Se", 0.8357, 0.8338, 0.1308], ["W", 0.3362, 0.5018, 0.0644], ["Se", 0.0013, 0.167, 0.9966], ["Se", 0.0005, 0.167, 0.1289], ["W", 0.5012, 0.8345, 0.0642], ["Se", 0.1705, 0.5035, 0.9979], ["Se", 0.1685, 0.5014, 0.131], ["W", 0.5028, 0.3343, 0.0641], ["Se", 0.168, 0.0007, 0.9958], ["Se", 0.1679, 0.0007, 0.1301], ["W", 0.6681, 0.6665, 0.0643], ["Se", 0.3369, 0.3358, 0.9974], ["Se", 0.3347, 0.3334, 0.131], ["W", 0.8335, 0.9986, 0.0632], ["Se", 0.5023, 0.668, 0.9972], ["Se", 0.5017, 0.6677, 0.1314], ["W", 0.6684, 0.1687, 0.0637], ["Se", 0.3353, 0.8348, 0.9967], ["Se", 0.3347, 0.8355, 0.1314], ["W", 0.8349, 0.5, 0.0636], ["Se", 0.5019, 0.168, 0.9963], ["Se", 0.5017, 0.1675, 0.1312], ["W", 0.0015, 0.8336, 0.0633], ["Se", 0.6687, 0.5009, 0.9966], ["Se", 0.6691, 0.5006, 0.1314], ["W", 0.0012, 0.3356, 0.0635], ["Se", 0.668, 0.0014, 0.9967], ["Se", 0.6689, 0.0013, 0.1307], ["O", 0.6273, 0.2125, 0.7686], ["Al", 0.067, 0.9768, 0.2661], ["Al", 0.2715, 0.7026, 0.3521], ["O", 0.7119, 0.5765, 0.4033], ["O", 0.7258, 0.0002, 0.5752], ["O", 0.6255, 0.402, 0.4796], ["O", 0.3543, 0.8006, 0.7007], ["La", 0.2846, 0.8438, 0.4837], ["Al", 0.7932, 0.5622, 0.463], ["Al", 0.1975, 0.059, 0.7639], ["La", 0.7225, 0.214, 0.4876], ["O", 0.4846, 0.0718, 0.4952], ["Al", 0.973, 0.6639, 0.572], ["O", 0.0667, 0.3662, 0.8854], ["O", 0.4197, 0.4738, 0.6854], ["O", 0.6719, 0.0263, 0.3178], ["La", 0.044, 0.5458, 0.8486], ["Al", 0.6643, 0.2689, 0.7014], ["La", 0.1887, 0.2997, 0.6694], ["O", 0.5108, 0.9475, 0.7905], ["O", 0.9347, 0.5537, 0.6287], ["O", 0.2851, 0.7041, 0.422], ["O", 0.0647, 0.8362, 0.2383], ["O", 0.9454, 0.713, 0.7382], ["Al", 0.6417, 0.4338, 0.549], ["Al", 0.5121, 0.8524, 0.731], ["O", 0.325, 0.3859, 0.2858], ["O", 0.0272, 0.996, 0.5059], ["Al", 0.7588, 0.7497, 0.2868], ["Al", 0.0041, 0.4893, 0.5], ["O", 0.6473, 0.2199, 0.3997], ["Al", 0.6518, 0.9856, 0.8319], ["O", 0.1476, 0.129, 0.6018], ["O", 0.4393, 0.7717, 0.335], ["O", 0.1852, 0.5324, 0.3266], ["O", 0.1242, 0.147, 0.2445], ["La", 0.0064, 0.1563, 0.8382], ["Al", 0.5858, 0.0529, 0.374], ["O", 0.6132, 0.2749, 0.5688], ["La", 0.9247, 0.1332, 0.3178], ["Al", 0.9731, 0.7833, 0.8053], ["O", 0.1736, 0.7782, 0.3338], ["O", 0.3594, 0.461, 0.7992], ["O", 0.0342, 0.3302, 0.2514], ["O", 0.9134, 0.3677, 0.5524], ["O", 0.2311, 0.0994, 0.6909], ["O", 0.5186, 0.3332, 0.3426], ["Al", 0.0264, 0.7246, 0.2908], ["O", 0.1691, 0.024, 0.3234], ["Al", 0.555, 0.8574, 0.5637], ["O", 0.7908, 0.7109, 0.8299], ["O", 0.5462, 0.3168, 0.6758], ["O", 0.6635, 0.957, 0.6943], ["O", 0.4665, 0.0692, 0.698], ["O", 0.6219, 0.8431, 0.8774], ["O", 0.8907, 0.9269, 0.2735], ["O", 0.7748, 0.9525, 0.8022], ["La", 0.8284, 0.848, 0.5669], ["Al", 0.242, 0.4302, 0.5171], ["Al", 0.4507, 0.1467, 0.5499], ["O", 0.7236, 0.8352, 0.4838], ["O", 0.118, 0.4409, 0.4754], ["Al", 0.0204, 0.4435, 0.2963], ["O", 0.0176, 0.3733, 0.6702], ["O", 0.1695, 0.2634, 0.4928], ["O", 0.4473, 0.8014, 0.51], ["O", 0.2553, 0.9259, 0.7682], ["O", 0.412, 0.0091, 0.3737], ["Al", 0.3412, 0.3043, 0.8155], ["O", 0.1831, 0.853, 0.6636], ["O", 0.5394, 0.4679, 0.592], ["O", 0.7328, 0.1488, 0.856], ["La", 0.7902, 0.833, 0.7231], ["O", 0.6347, 0.7939, 0.2509], ["Al", 0.2398, 0.9475, 0.3589], ["Al", 0.3633, 0.923, 0.6508], ["O", 0.5676, 0.7217, 0.5903], ["O", 0.6903, 0.7821, 0.3513], ["Al", 0.6718, 0.0441, 0.6356], ["O", 0.0257, 0.9499, 0.786], ["O", 0.4981, 0.9385, 0.6105], ["O", 0.19, 0.9599, 0.4268], ["O", 0.2379, 0.229, 0.8737], ["O", 0.0858, 0.6506, 0.5283], ["O", 0.3733, 0.1688, 0.7903], ["O", 0.6443, 0.5707, 0.284], ["O", 0.9209, 0.744, 0.4466], ["Al", 0.1067, 0.9631, 0.6379], ["O", 0.8897, 0.7265, 0.3266], ["Al", 0.7832, 0.8534, 0.8582], ["La", 0.4999, 0.7046, 0.4343], ["O", 0.1045, 0.6023, 0.7494], ["O", 0.272, 0.4489, 0.5876], ["Al", 0.794, 0.978, 0.442], ["O", 0.8207, 0.4288, 0.7124], ["Al", 0.8646, 0.5934, 0.6873], ["Al", 0.4964, 0.4644, 0.319], ["Al", 0.9826, 0.4376, 0.729], ["Al", 0.6016, 0.8503, 0.3136], ["O", 0.8945, 0.1564, 0.4509], ["O", 0.6212, 0.5301, 0.753], ["Al", 0.2529, 0.4256, 0.3435], ["Al", 0.4735, 0.5515, 0.7512], ["O", 0.8798, 0.4675, 0.4529], ["O", 0.7411, 0.6232, 0.6597], ["O", 0.3369, 0.1807, 0.5165], ["Al", 0.8184, 0.7516, 0.388], ["Al", 0.6878, 0.5216, 0.8167], ["O", 0.9629, 0.5529, 0.2807], ["Al", 0.8998, 0.3755, 0.6225], ["O", 0.6415, 0.9747, 0.4225], ["Al", 0.4525, 0.5543, 0.5738], ["O", 0.7908, 0.4486, 0.8332], ["O", 0.9109, 0.9442, 0.4025], ["La", 0.7544, 0.4308, 0.344], ["O", 0.0255, 0.8311, 0.5852], ["Al", 0.0264, 0.9203, 0.4457], ["O", 0.7438, 0.2211, 0.6489], ["O", 0.1812, 0.213, 0.7703], ["O", 0.1224, 0.2872, 0.3776], ["O", 0.5312, 0.4078, 0.8518], ["Al", 0.0638, 0.2767, 0.4438], ["Al", 0.5744, 0.4844, 0.6659], ["O", 0.414, 0.5328, 0.5028], ["Al", 0.1712, 0.1359, 0.5323], ["Al", 0.4429, 0.0607, 0.7722], ["Al", 0.3963, 0.1603, 0.6675], ["O", 0.9307, 0.3378, 0.7876], ["Al", 0.1925, 0.7765, 0.727], ["O", 0.4148, 0.5086, 0.3717], ["O", 0.3589, 0.0612, 0.6081], ["O", 0.8909, 0.3184, 0.3342], ["Al", 0.7634, 0.2846, 0.8144], ["La", 0.4402, 0.2246, 0.4234], ["O", 0.9178, 0.974, 0.8925], ["O", 0.8053, 0.5905, 0.5393], ["O", 0.0505, 0.7337, 0.8509], ["O", 0.5432, 0.7243, 0.7477], ["O", 0.9442, 0.9379, 0.659], ["H", 0.0883, 0.1574, 0.2107], ["H", 0.675, 0.8605, 0.2227], ["H", 0.2737, 0.2984, 0.2673], ["H", 0.1098, 0.3562, 0.2277], ["H", 0.2728, 0.2427, 0.9098], ["H", 0.1275, 0.3772, 0.9144], ["H", 0.5446, 0.3558, 0.8792], ["H", 0.572, 0.8108, 0.9106]]}, "structure_after_r2scan": {"lattice_angstrom": [[11.424, 0.0, 0.0], [-5.712, 9.894, 0.0], [0.0, 0.0, 24.742]], "sites_fractional": [["W", 0.1072, 0.6755, 0.0614], ["Se", 0.7747, 0.3409, 0.9929], ["Se", 0.7749, 0.3406, 0.1283], ["W", 0.2753, 0.0075, 0.0608], ["Se", 0.9411, 0.6733, 0.9926], ["Se", 0.9402, 0.6737, 0.129], ["W", 0.1075, 0.1732, 0.06], ["Se", 0.7739, 0.8379, 0.994], ["Se", 0.7758, 0.8409, 0.1276], ["W", 0.2743, 0.5083, 0.061], ["Se", 0.9411, 0.1737, 0.9924], ["Se", 0.9404, 0.1728, 0.1277], ["W", 0.4409, 0.8407, 0.061], ["Se", 0.1073, 0.5097, 0.994], ["Se", 0.1069, 0.5078, 0.1283], ["W", 0.4417, 0.341, 0.0611], ["Se", 0.1087, 0.0065, 0.9927], ["Se", 0.1077, 0.006, 0.1272], ["W", 0.6068, 0.6727, 0.0615], ["Se", 0.2754, 0.3422, 0.994], ["Se", 0.2739, 0.3408, 0.1281], ["W", 0.7747, 0.0071, 0.06], ["Se", 0.4414, 0.6744, 0.9936], ["Se", 0.4404, 0.6739, 0.1289], ["W", 0.6082, 0.1741, 0.0606], ["Se", 0.2744, 0.8407, 0.9933], ["Se", 0.2747, 0.8413, 0.129], ["W", 0.7751, 0.5077, 0.0608], ["Se", 0.4416, 0.1748, 0.9932], ["Se", 0.4418, 0.1741, 0.1285], ["W", 0.942, 0.8395, 0.0603], ["Se", 0.6079, 0.5075, 0.9935], ["Se", 0.6083, 0.5069, 0.129], ["W", 0.941, 0.3401, 0.0605], ["Se", 0.6072, 0.0072, 0.993], ["Se", 0.6086, 0.0075, 0.1281], ["O", 0.6412, 0.2097, 0.7701], ["Al", 0.0766, 0.9752, 0.2648], ["Al", 0.2842, 0.7027, 0.3526], ["O", 0.727, 0.5783, 0.4047], ["O", 0.7387, 0.9997, 0.5758], ["O", 0.6411, 0.4013, 0.48], ["O", 0.3683, 0.7979, 0.7025], ["La", 0.2956, 0.841, 0.4852], ["Al", 0.8093, 0.5627, 0.4637], ["Al", 0.2118, 0.0573, 0.765], ["La", 0.7376, 0.2133, 0.4879], ["O", 0.4995, 0.0706, 0.4961], ["Al", 0.9854, 0.6618, 0.574], ["O", 0.1218, 0.3827, 0.8824], ["O", 0.4353, 0.4713, 0.6883], ["O", 0.6846, 0.0244, 0.3172], ["La", 0.0585, 0.5415, 0.8519], ["Al", 0.6776, 0.2666, 0.703], ["La", 0.2017, 0.2973, 0.6704], ["O", 0.5252, 0.9448, 0.7918], ["O", 0.9464, 0.5512, 0.6307], ["O", 0.2967, 0.704, 0.4225], ["O", 0.0757, 0.8352, 0.237], ["O", 0.9591, 0.7119, 0.7407], ["Al", 0.6559, 0.4325, 0.5495], ["Al", 0.5262, 0.8483, 0.7326], ["O", 0.3378, 0.3852, 0.2864], ["O", 0.0435, 0.9952, 0.5063], ["Al", 0.7712, 0.7472, 0.2877], ["Al", 0.0192, 0.4884, 0.5014], ["O", 0.6632, 0.2198, 0.3998], ["Al", 0.6674, 0.9857, 0.8332], ["O", 0.1614, 0.1263, 0.6028], ["O", 0.4525, 0.7707, 0.3363], ["O", 0.1979, 0.5326, 0.3271], ["O", 0.13, 0.1451, 0.2433], ["La", 0.0238, 0.158, 0.8392], ["Al", 0.6004, 0.0532, 0.3735], ["O", 0.6287, 0.2742, 0.5694], ["La", 0.9354, 0.134, 0.3159], ["Al", 0.9905, 0.7825, 0.808], ["O", 0.1884, 0.7797, 0.3332], ["O", 0.3789, 0.4578, 0.8033], ["O", 0.0525, 0.3356, 0.2506], ["O", 0.9283, 0.3665, 0.5537], ["O", 0.2453, 0.097, 0.692], ["O", 0.5313, 0.3323, 0.3435], ["Al", 0.0405, 0.7261, 0.2904], ["O", 0.1813, 0.0224, 0.3213], ["Al", 0.5684, 0.8557, 0.5647], ["O", 0.8087, 0.7112, 0.8335], ["O", 0.56, 0.3149, 0.6771], ["O", 0.6768, 0.9526, 0.6953], ["O", 0.4803, 0.067, 0.6993], ["O", 0.6362, 0.8423, 0.8777], ["O", 0.9001, 0.9241, 0.2728], ["O", 0.7927, 0.9549, 0.8042], ["La", 0.8448, 0.8504, 0.5671], ["Al", 0.2568, 0.4292, 0.5177], ["Al", 0.4661, 0.1452, 0.5512], ["O", 0.7388, 0.8348, 0.4832], ["O", 0.132, 0.4392, 0.4763], ["Al", 0.0344, 0.4456, 0.2955], ["O", 0.0298, 0.3703, 0.672], ["O", 0.1847, 0.2623, 0.4932], ["O", 0.4593, 0.7987, 0.5114], ["O", 0.2688, 0.9236, 0.7687], ["O", 0.4278, 0.0121, 0.3718], ["Al", 0.3606, 0.3008, 0.818], ["O", 0.197, 0.8501, 0.6646], ["O", 0.5526, 0.4656, 0.5926], ["O", 0.7473, 0.1483, 0.8583], ["La", 0.8052, 0.8297, 0.7253], ["O", 0.6431, 0.7858, 0.2519], ["Al", 0.2554, 0.95, 0.3576], ["Al", 0.3772, 0.92, 0.6523], ["O", 0.5838, 0.7208, 0.5905], ["O", 0.7045, 0.7819, 0.3522], ["Al", 0.6854, 0.0418, 0.637], ["O", 0.0421, 0.9496, 0.7893], ["O", 0.5115, 0.935, 0.612], ["O", 0.2078, 0.9637, 0.4259], ["O", 0.2565, 0.2251, 0.8766], ["O", 0.099, 0.6486, 0.5306], ["O", 0.3871, 0.1646, 0.7926], ["O", 0.6588, 0.5675, 0.2856], ["O", 0.9386, 0.7453, 0.4469], ["Al", 0.1204, 0.9603, 0.6394], ["O", 0.904, 0.7272, 0.327], ["Al", 0.7994, 0.8543, 0.8603], ["La", 0.5144, 0.7048, 0.4348], ["O", 0.1177, 0.5994, 0.7509], ["O", 0.2876, 0.4475, 0.5882], ["Al", 0.8092, 0.978, 0.4415], ["O", 0.8341, 0.4263, 0.7149], ["Al", 0.8776, 0.5909, 0.6901], ["Al", 0.5087, 0.4631, 0.3199], ["Al", 0.9955, 0.4345, 0.7313], ["Al", 0.6139, 0.848, 0.3138], ["O", 0.9092, 0.1555, 0.4521], ["O", 0.6393, 0.5311, 0.7568], ["Al", 0.2651, 0.4255, 0.344], ["Al", 0.4905, 0.5484, 0.7544], ["O", 0.8958, 0.468, 0.4541], ["O", 0.7542, 0.6204, 0.662], ["O", 0.3525, 0.1798, 0.518], ["Al", 0.8339, 0.7525, 0.389], ["Al", 0.705, 0.5212, 0.8199], ["O", 0.9761, 0.5542, 0.2805], ["Al", 0.9131, 0.3739, 0.6238], ["O", 0.6574, 0.9754, 0.422], ["Al", 0.4675, 0.5537, 0.574], ["O", 0.8066, 0.4468, 0.8359], ["O", 0.9263, 0.9446, 0.4026], ["La", 0.7673, 0.4322, 0.3438], ["O", 0.0385, 0.8296, 0.5866], ["Al", 0.0433, 0.922, 0.4454], ["O", 0.7573, 0.2189, 0.6505], ["O", 0.1964, 0.2122, 0.7709], ["O", 0.1343, 0.2867, 0.3777], ["O", 0.5485, 0.4032, 0.8538], ["Al", 0.0783, 0.2756, 0.4444], ["Al", 0.5876, 0.4819, 0.6659], ["O", 0.4286, 0.5318, 0.5031], ["Al", 0.1867, 0.1353, 0.5331], ["Al", 0.4566, 0.057, 0.7734], ["Al", 0.4104, 0.158, 0.6684], ["O", 0.9437, 0.3336, 0.7897], ["Al", 0.2057, 0.7732, 0.7282], ["O", 0.4268, 0.5078, 0.3723], ["O", 0.3733, 0.0586, 0.6091], ["O", 0.9026, 0.318, 0.3321], ["Al", 0.7766, 0.2827, 0.8162], ["La", 0.4557, 0.2224, 0.425], ["O", 0.9333, 0.9763, 0.895], ["O", 0.8192, 0.5902, 0.5402], ["O", 0.0709, 0.733, 0.8526], ["O", 0.5575, 0.7211, 0.7501], ["O", 0.9582, 0.9355, 0.6611], ["H", 0.0934, 0.1573, 0.2102], ["H", 0.6846, 0.8484, 0.2225], ["H", 0.2881, 0.2983, 0.2676], ["H", 0.1338, 0.3602, 0.2307], ["H", 0.2685, 0.1638, 0.8995], ["H", 0.2098, 0.3966, 0.892], ["H", 0.5605, 0.3567, 0.8839], ["H", 0.5756, 0.8, 0.9077]]}, "definitions": "The barrier for holes is the channel's valence edge less the insulator's, and that for electrons is the insulator's conduction edge less the channel's. By our own rule, the glass's valence edge passes over one filled level for every 20 anions, which in oxides usually puts it 0.2 to 0.7 eV under the highest, and with nitrogen can put it further. Its conduction edge passes over up to as many empty levels that are spread over fewer than ten atoms.", "run_times": ["r²SCAN and HSE06 on the channel in our DFT code, 2 runs (3 to 12 atoms): 24 to 45 s each on 16 vCPUs (AMD EPYC, Intel Xeon).", "melt, quench and vibrations of the glass with PET-MAD, 6 runs (115 atoms): 1,783 to 2,730 s each on 4 vCPUs (AMD EPYC).", "r²SCAN relaxation of the glass in our DFT code, 6 runs (115 atoms): 101 to 402 s each on 16 vCPUs (AMD EPYC, Intel Xeon).", "levels of the glass in our DFT code, once with HSE06 and twice with dielectric-dependent PBE0, 6 runs (115 atoms): 206 to 384 s each on 16 vCPUs (AMD EPYC, Intel Xeon).", "melt and quench of the film with PET-MAD, 16 runs (147 atoms): 1,744 to 4,597 s each on 4 vCPUs (AMD EPYC).", "relaxation of the sheet on the film with PET-MAD and D3, 16 runs (183 atoms): 332 to 1,284 s each on 4 vCPUs (AMD EPYC, Intel Xeon).", "r²SCAN+rVV10 relaxation of the stack in our DFT code, 16 runs (183 atoms): 75 to 188 s each on 16 vCPUs (AMD EPYC, Intel Xeon)."]}